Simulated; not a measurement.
{"formula": "Pb3SnTe4", "space_group": "P4/mmm", "property": "core-level shift in X-ray photoemission", "of": {"line": "Sn 3d", "reference": "white tin, in space group 141"}, "method": {"name": "r²SCAN without spin–orbit coupling, with a core electron taken out of one atom in a supercell of 64 atoms, and the valence electrons relaxed (ΔSCF). Our own script subtracts the reference crystal's result", "program": "VASP 6.6.1, with our DFT code and pydefect 0.10.1 for a charged supercell's images", "known_error": "In our tests on 31 lines of mostly covalent crystals with a gap and no oxygen or halogen, it missed the measured shifts by 0.3 eV on average, usually too high, and by about 0.9 in diamond, AlN and ZnS, while in ionic oxides most shifts were about 1 eV too high."}, "notes": ["The hole leaves the supercell charged. The screening part includes a correction of +0.06 eV for its periodic images, with the electrons' permittivity of 27.9 to 28.4 that our DFT code gives in r²SCAN.", "Counted from the valence band's top, as the known error's measurements of such crystals are too, a shift tells as much of that top as of the atom's charge. Counted from the Fermi level, as most spectra are, the line would lie higher by up to that top's real distance from the conduction band. The top is r²SCAN's, whose error differs between kinds of state, so a small shift between two crystals with unlike tops may be the functional's.", "If the valence band's top is mainly of the p states of Te, spin–orbit coupling would raise it, and the shift with it, by tenths of an eV.", "A positive shift is a higher binding energy than the reference's. The initial-state part is from the level's depth in the ground state, and the screening part is positive where the hole is screened less well than in the reference. Satellites, vibrations and surfaces are left out.", "The level's depth is from the crystal's own cell, and the screening part from two runs of the supercell with the same settings, with the hole and without. There the hole's atom is a species of its own, and the others may have softer PAW files.", "The reference was calculated at its measured structure.", "The remaining notes are on the crystal's structure and ground state.", "Without spin–orbit coupling, the gap in r²SCAN+rVV10 of a compound of Pb, Bi or Po can be far wider than the real one, as it is in PbTe and Bi₂Te₃.", "With spin–orbit coupling a gap in r²SCAN+rVV10 is usually too narrow, so it needn't be nearer the real one than the gap without."], "values": {"binding_energy_from_the_valence_band_top_eV": 485.7, "binding_energy_shift_eV": 0.8, "initial_state_part_eV": 0.3, "screening_part_eV": 0.49, "counted_from": "the valence band's top", "reference_counted_from": "the Fermi level"}, "structure": {"cell": {"a": 4.563, "c": 12.904}, "sites": [["Pb", "1a", 0, 0, 0], ["Pb", "2h", 0.5, 0.5, 0.2508], ["Sn", "1b", 0, 0, 0.5], ["Te", "1c", 0.5, 0.5, 0], ["Te", "1d", 0.5, 0.5, 0.5], ["Te", "2g", 0, 0, 0.2534]], "relaxed_in": "r²SCAN+rVV10", "starting_structure": "a calculated one from the Materials Project"}, "ground_state": {"method": "r²SCAN+rVV10", "program": "our DFT code", "energy_above_hull_meV_per_atom": 5, "magnetic_order": "none"}, "run_times": {"this_property": ["Our DFT code, r²SCAN DFPT permittivity and Born charges with their ground state (8 atoms, 128 k-points, 1,024-point k-mesh for the density and further k-points of its own for the field's response): 58 s on 16 vCPUs (AMD EPYC).", "pydefect, image-charge correction: 2 s on 4 vCPUs (AMD EPYC).", "Its runs, timed or not, include those on its reference."]}}